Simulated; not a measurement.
{"material": "bilayer LuOBr", "family": "bilayers of layered halides, oxides and other crystals", "design": {"layer": "LuOBr"}, "joint": "bilayer LuOBr", "method": "Two layers in vacuum, at 0 K, with their atoms and lattice relaxed in r²SCAN+rVV10 (PAW, 500 eV, and 700 eV for the lattice). They are also pressed up to 1.2 Å closer and relaxed again, and the lower minimum is kept. Stiffnesses are those between the layers' centres of mass, with each plane of atoms free to move as a whole, and that for shear is the mean of two directions. The parted layers keep the joint's lattice. Where a crystal has two unlike gaps that alternate, only one is calculated. Band gaps are found on a k-mesh, where any spin–orbit shift is r²SCAN's, and any shift to HSE06 is interpolated from a mesh that may be coarser. Energies and forces have no spin–orbit coupling or dipole correction. No other stacking, magnetic order or charge-density wave is sought.", "check_against_measurements": {"summary": "The gap was compared with those of 43 bulk crystals (Crystallography Open Database), 36 of them with halogens outermost. On the 40 that gave a value it was 0.02 Å too wide on average, and 0.11 Å off in a change between two of them, against 1.0 Å for predicting none. Only three had gaps under 2 Å, which came out about 0.16 Å too narrow, and without them the error is 0.09 Å against 0.46. All but one had at most 8 atoms in a layer's cell, as only half of the list does. The comparison leaves out hydroxides, which are unchecked, and five layers with pnictogens outermost that had been compared earlier, one of which was 1.1 Å wider than its bulk crystal. The stiffnesses were compared with 13 crystals' each, nearly all from a bulk crystal's elastic constants or vibrations, which needn't be a bilayer's. A change in the shear stiffness was off by a factor of 2.3, against 2.7 for predicting none, and one in the normal stiffness by a factor of 2.6, which is no better than predicting none. Without that same pnictogen the factors are 1.5 and 1.9. The work of separation is unchecked.", "properties": {"gap between the layers": {"bar": "met", "least_change_taken_as_resolved": "0.35 Å"}}, "failed": {"normal stiffness": "an error in a change of 0.96 in the logarithm, against a bar of 0.25 and 0.88 for predicting no change"}}, "start": "The layers began as they lie in a measured crystal, of space group 129 (the Crystallography Open Database's entry 2214421; Zimmermann et al., Acta Crystallographica E, 2007). Their gap began at 2.87 Å. Once relaxed, they were pressed 1.2 Å closer and relaxed again, which led to the same energy, within 0.002 J/m².", "spins": "The calculation has no spin polarisation, since parallel spins didn't lower the energy of one layer, as it began, by over 5 meV a cell.", "k_mesh": [15, 15], "values": {"normal_stiffness_GPa_per_nm": 39.7, "breathing_mode_per_cm": 18.6, "breathing_mode_share_of_rigid_motion": 1.0, "shear_stiffness_GPa_per_nm": 20.2, "shear_modes_per_cm": [13.2, 13.2], "gap_between_outermost_nuclei_angstrom": 2.84, "nearest_atoms": "Br–Br", "nearest_distance_angstrom": 3.88, "work_of_separation_J_per_m2": 0.277, "rigid_pull_angstrom_and_J_per_m2": [[-0.356, 0.04], [-0.176, 0.0085], [0.004, 0.0], [0.184, 0.0069], [0.364, 0.0231], [0.544, 0.0443], [0.724, 0.0673], [0.904, 0.0902], [1.084, 0.1118]], "one_layer_as_it_lies_in_the_joint": {"method": "HSE06 plus r²SCAN's spin–orbit shift", "band_gap_eV": 5.72}, "bilayer": {"method": "HSE06 plus r²SCAN's spin–orbit shift", "band_gap_eV": 5.61}}, "structure_before_relaxing": {"lattice_angstrom": [[3.765, 0.0, 0.0], [0.0, 3.765, 0.0], [0.0, 0.0, 29.16]], "symbols": ["Lu", "O", "O", "Br", "Lu", "Br", "Lu", "O", "O", "Br", "Lu", "Br"], "positions_angstrom": [[1.882, 0.0, 11.512], [0.0, 0.0, 10.403], [1.882, 1.882, 10.403], [0.0, 1.882, 13.145], [0.0, 1.882, 9.294], [1.882, 0.0, 7.661], [1.882, 0.0, 19.866], [0.0, 0.0, 18.757], [1.882, 1.882, 18.757], [0.0, 1.882, 21.499], [0.0, 1.882, 17.648], [1.882, 0.0, 16.015]], "layer": [0, 0, 0, 0, 0, 0, 1, 1, 1, 1, 1, 1]}, "structure": {"lattice_angstrom": [[3.7385, 0.0, 0.0], [0.0, 3.7385, 0.0], [0.0, 0.0, 29.16]], "symbols": ["Lu", "O", "O", "Br", "Lu", "Br", "Lu", "O", "O", "Br", "Lu", "Br"], "positions_angstrom": [[1.869, 0.0, 11.525], [0.0, 0.0, 10.416], [1.869, 1.869, 10.416], [0.0, 1.869, 13.158], [0.0, 1.869, 9.308], [1.869, 0.0, 7.66], [1.869, 0.0, 19.848], [0.0, 0.0, 18.74], [1.869, 1.869, 18.74], [0.0, 1.869, 21.496], [0.0, 1.869, 17.631], [1.869, 0.0, 15.998]], "layer": [0, 0, 0, 0, 0, 0, 1, 1, 1, 1, 1, 1]}, "run_times": ["r²SCAN+rVV10 single points (6 atoms): 15 s on 4 vCPUs (AMD EPYC).", "r²SCAN+rVV10 single points (6 atoms): 8 s on 16 vCPUs (AMD EPYC).", "r²SCAN+rVV10 relaxation of the lattice in the DFT code, 2 runs (12 atoms): 43 to 278 s each on 16 vCPUs (AMD EPYC, Intel Xeon).", "r²SCAN+rVV10 relaxation (12 atoms): 16 s on 16 vCPUs (AMD EPYC).", "r²SCAN+rVV10 relaxation, 2 runs (6 atoms): 38 to 41 s each on 4 vCPUs (AMD EPYC).", "r²SCAN+rVV10 single points, 7 runs (12 atoms): 11 to 241 s each on 16 vCPUs (AMD EPYC).", "r²SCAN+rVV10 band edges, 4 runs (6 to 12 atoms): 5 to 13 s each on 16 vCPUs (AMD EPYC, Intel Xeon).", "r²SCAN spin–orbit band edges, 2 runs (6 to 12 atoms): 35 to 195 s each on 16 vCPUs (AMD EPYC, Intel Xeon).", "HSE06 band edges, 2 runs (6 to 12 atoms): 47 to 53 s each on 16 vCPUs (AMD EPYC)."]}